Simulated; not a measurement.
{"series": "Ions by the loss of Cl from CCl₄₋ₙIₙ, in the gas", "what_changes": "the number of Cl ligands that I replaces, n", "about": "These values are gathered from the members' own records, and the series may have further members that aren't given here. A pair of members is compared in the methods that have both. The methods disagree on it if two put it in opposite orders, each by more than any stated margin, and it's otherwise too close to tell if one is within that margin. Signs are counted likewise. A percentage is null where the mean size is within the margin. Agreement between methods doesn't show that they're right.", "quantities": [{"quantity": "the threshold at 0 K of dissociative attachment, with the electron on what is lost, in eV", "methods_and_checks": ["A threshold is the least energy that an electron has to bring for the parts at rest, with no barrier or resonance calculated, and a negative one means that the step gives out energy. Single points in PySCF, in a triple-zeta basis with diffuse functions (quadruple zeta for CCSD(T)), on ωB97X-D3(BJ) structures, with a shared spin–orbit shift and, unless the value is vertical, zero-point energy. A member may never have been made. Each ion has the lowest form that any start reached. Other isomers weren't searched for, and may lie lower. Thresholds of attachment aren't checked against measurements."], "members": [{"member": "e⁻ + CCl4 → CCl3 + Cl⁻", "ωB97M-V": -0.66, "PBE0-D3(BJ)": -0.75, "r²SCAN-D4": -0.87, "B2GP-PLYP-D3(BJ)": -0.71, "CCSD(T)": -0.62}, {"member": "e⁻ + CCl3I → CCl2I + Cl⁻", "ωB97M-V": -0.69, "PBE0-D3(BJ)": -0.77, "r²SCAN-D4": -0.9, "B2GP-PLYP-D3(BJ)": -0.72, "CCSD(T)": -0.66}, {"member": "e⁻ + CCl2I2 → CClI2 + Cl⁻", "ωB97M-V": -0.71, "PBE0-D3(BJ)": -0.79, "r²SCAN-D4": -0.93, "B2GP-PLYP-D3(BJ)": -0.72, "CCSD(T)": -0.71}, {"member": "e⁻ + CClI3 → CI3 + Cl⁻", "ωB97M-V": -0.74, "PBE0-D3(BJ)": -0.81, "r²SCAN-D4": -0.97, "B2GP-PLYP-D3(BJ)": -0.74, "CCSD(T)": -0.77}], "agreement": {"margin": 0.05, "all methods": {"on_each_member's_sign": {"agree": 4, "disagree": 0}, "on_each_pair's_order": {"agree": 0, "disagree": 0, "too_close_to_tell": 6}}, "PBE0-D3(BJ) against ωB97M-V": {"on_each_member's_sign": {"agree": 4, "disagree": 0}, "on_each_pair's_order": {"agree": 1, "disagree": 0, "too_close_to_tell": 5}, "mean_difference": -0.08, "mean_absolute_difference_as_percent_of_the_mean_size": 11.4, "mean_absolute_difference_in_changes_between_members_as_percent_of_their_mean_size": null}, "r²SCAN-D4 against ωB97M-V": {"on_each_member's_sign": {"agree": 4, "disagree": 0}, "on_each_pair's_order": {"agree": 1, "disagree": 0, "too_close_to_tell": 5}, "mean_difference": -0.218, "mean_absolute_difference_as_percent_of_the_mean_size": 31.1, "mean_absolute_difference_in_changes_between_members_as_percent_of_their_mean_size": null}, "B2GP-PLYP-D3(BJ) against ωB97M-V": {"on_each_member's_sign": {"agree": 4, "disagree": 0}, "on_each_pair's_order": {"agree": 0, "disagree": 0, "too_close_to_tell": 6}, "mean_difference": -0.0225, "mean_absolute_difference_as_percent_of_the_mean_size": 3.2, "mean_absolute_difference_in_changes_between_members_as_percent_of_their_mean_size": null}, "CCSD(T) against ωB97M-V": {"on_each_member's_sign": {"agree": 4, "disagree": 0}, "on_each_pair's_order": {"agree": 1, "disagree": 0, "too_close_to_tell": 5}, "mean_difference": 0.01, "mean_absolute_difference_as_percent_of_the_mean_size": 3.6, "mean_absolute_difference_in_changes_between_members_as_percent_of_their_mean_size": null}}}, {"quantity": "the threshold at 0 K of dissociative ionisation, in eV", "methods_and_checks": ["A threshold is the least energy that an electron has to bring for the parts at rest, with no barrier or resonance calculated, and a negative one means that the step gives out energy. Single points in PySCF, in a triple-zeta basis with diffuse functions (quadruple zeta for CCSD(T)), on ωB97X-D3(BJ) structures, with a shared spin–orbit shift and, unless the value is vertical, zero-point energy. A member may never have been made. Each ion has the lowest form that any start reached. Other isomers weren't searched for, and may lie lower. The check that follows covers only the members that are marked as within it. On 16 measured thresholds of dissociative ionisation (of halomethanes, three hydrides and three carbonyls), ωB97M-V is off by a mean of 0.25 eV (2.1%), which passes the limit of 3% that was set beforehand, as do its trends."], "members": [{"member": "e⁻ + CCl3I → CCl2I⁺ + Cl + 2 e⁻", "note": "It's within the check.", "ωB97M-V": 10.68, "PBE0-D3(BJ)": 10.59, "r²SCAN-D4": 10.47, "B2GP-PLYP-D3(BJ)": 10.54, "CCSD(T)": 10.67}, {"member": "e⁻ + CCl2I2 → CClI2⁺ + Cl + 2 e⁻", "note": "It's within the check.", "ωB97M-V": 10.52, "PBE0-D3(BJ)": 10.38, "r²SCAN-D4": 10.23, "B2GP-PLYP-D3(BJ)": 10.31, "CCSD(T)": 10.42}, {"member": "e⁻ + CClI3 → CI3⁺ + Cl + 2 e⁻", "note": "It's within the check.", "ωB97M-V": 10.38, "PBE0-D3(BJ)": 10.2, "r²SCAN-D4": 10.03, "B2GP-PLYP-D3(BJ)": 10.12, "CCSD(T)": 10.21}], "agreement": {"margin": 0.05, "all methods": {"on_each_member's_sign": {"agree": 3, "disagree": 0}, "on_each_pair's_order": {"agree": 3, "disagree": 0}}, "PBE0-D3(BJ) against ωB97M-V": {"on_each_member's_sign": {"agree": 3, "disagree": 0}, "on_each_pair's_order": {"agree": 3, "disagree": 0}, "mean_difference": -0.137, "mean_absolute_difference_as_percent_of_the_mean_size": 1.3, "mean_absolute_difference_in_changes_between_members_as_percent_of_their_mean_size": 30.0}, "r²SCAN-D4 against ωB97M-V": {"on_each_member's_sign": {"agree": 3, "disagree": 0}, "on_each_pair's_order": {"agree": 3, "disagree": 0}, "mean_difference": -0.283, "mean_absolute_difference_as_percent_of_the_mean_size": 2.7, "mean_absolute_difference_in_changes_between_members_as_percent_of_their_mean_size": 46.7}, "B2GP-PLYP-D3(BJ) against ωB97M-V": {"on_each_member's_sign": {"agree": 3, "disagree": 0}, "on_each_pair's_order": {"agree": 3, "disagree": 0}, "mean_difference": -0.203, "mean_absolute_difference_as_percent_of_the_mean_size": 1.9, "mean_absolute_difference_in_changes_between_members_as_percent_of_their_mean_size": 40.0}, "CCSD(T) against ωB97M-V": {"on_each_member's_sign": {"agree": 3, "disagree": 0}, "on_each_pair's_order": {"agree": 3, "disagree": 0}, "mean_difference": -0.0933, "mean_absolute_difference_as_percent_of_the_mean_size": 0.9, "mean_absolute_difference_in_changes_between_members_as_percent_of_their_mean_size": 53.3}}}, {"quantity": "the threshold at 0 K of dissociative attachment, with the electron on what remains, in eV", "methods_and_checks": ["A threshold is the least energy that an electron has to bring for the parts at rest, with no barrier or resonance calculated, and a negative one means that the step gives out energy. Single points in PySCF, in a triple-zeta basis with diffuse functions (quadruple zeta for CCSD(T)), on ωB97X-D3(BJ) structures, with a shared spin–orbit shift and, unless the value is vertical, zero-point energy. A member may never have been made. Each ion has the lowest form that any start reached. Other isomers weren't searched for, and may lie lower. Thresholds of attachment aren't checked against measurements."], "members": [{"member": "e⁻ + CCl3I → CCl2I⁻ + Cl", "ωB97M-V": 0.75, "PBE0-D3(BJ)": 0.74, "r²SCAN-D4": 0.56, "B2GP-PLYP-D3(BJ)": 0.69, "CCSD(T)": 0.63}, {"member": "e⁻ + CCl2I2 → CClI2⁻ + Cl", "ωB97M-V": 0.6, "PBE0-D3(BJ)": 0.55, "r²SCAN-D4": 0.36, "B2GP-PLYP-D3(BJ)": 0.53, "CCSD(T)": 0.45}, {"member": "e⁻ + CClI3 → CI3⁻ + Cl", "ωB97M-V": 0.47, "PBE0-D3(BJ)": 0.39, "r²SCAN-D4": 0.19, "B2GP-PLYP-D3(BJ)": 0.39, "CCSD(T)": 0.29}], "agreement": {"margin": 0.05, "all methods": {"on_each_member's_sign": {"agree": 3, "disagree": 0}, "on_each_pair's_order": {"agree": 3, "disagree": 0}}, "PBE0-D3(BJ) against ωB97M-V": {"on_each_member's_sign": {"agree": 3, "disagree": 0}, "on_each_pair's_order": {"agree": 3, "disagree": 0}, "mean_difference": -0.0467, "mean_absolute_difference_as_percent_of_the_mean_size": 7.7, "mean_absolute_difference_in_changes_between_members_as_percent_of_their_mean_size": 25.0}, "r²SCAN-D4 against ωB97M-V": {"on_each_member's_sign": {"agree": 3, "disagree": 0}, "on_each_pair's_order": {"agree": 3, "disagree": 0}, "mean_difference": -0.237, "mean_absolute_difference_as_percent_of_the_mean_size": 39.0, "mean_absolute_difference_in_changes_between_members_as_percent_of_their_mean_size": 32.1}, "B2GP-PLYP-D3(BJ) against ωB97M-V": {"on_each_member's_sign": {"agree": 3, "disagree": 0}, "on_each_pair's_order": {"agree": 3, "disagree": 0}, "mean_difference": -0.07, "mean_absolute_difference_as_percent_of_the_mean_size": 11.5, "mean_absolute_difference_in_changes_between_members_as_percent_of_their_mean_size": 7.1}, "CCSD(T) against ωB97M-V": {"on_each_member's_sign": {"agree": 3, "disagree": 0}, "on_each_pair's_order": {"agree": 3, "disagree": 0}, "mean_difference": -0.15, "mean_absolute_difference_as_percent_of_the_mean_size": 24.7, "mean_absolute_difference_in_changes_between_members_as_percent_of_their_mean_size": 21.4}}}]}